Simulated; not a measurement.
{"formula": "RbPbCuF6", "space_group": "Imma", "property": "refractive index and optical absorption", "method": {"name": "r²SCAN by independent particles, moved to HSE06's gap, without excitons, local fields, phonons or spin–orbit coupling", "program": "dft", "known_error": "We have no test on magnets, and in our tests on 54 other crystals with direct gaps over 1.2 eV, it missed the refractive index measured below the gap by 3% on average."}, "notes": ["The onsets share the error of HSE06's gap. In our tests on 44 magnetic insulators of 3d metals, HSE06 missed the measured gap, mostly an edge of absorption, by 0.7 eV on average, and was usually too wide.", "Coordinates of k are in the reciprocal axes of the conventional cell.", "The remaining notes are on the crystal's structure and ground state.", "r²SCAN can choose the wrong magnetic order, or give one to a crystal that really has none."], "caution": "Some of these results are doubtful; see the notes after them.", "structure": {"cell": {"a": 7.374, "b": 8.026, "c": 10.106}, "sites": [["Rb", "4e", 0, 0.25, 0.5918], ["Pb", "4a", 0, 0, 0], ["Cu", "4c", 0.25, 0.25, 0.25], ["F", "4e", 0, 0.25, 0.1997], ["F", "4e", 0, 0.25, 0.871], ["F", "16j", 0.2146, 0.0852, 0.3793]], "relaxed_in": "r²SCAN", "starting_structure": "a calculated one from the Alexandria database"}, "values": {"refractive_index_at_long_wavelengths": 1.74, "electronic_permittivity": 3.04, "refractive_index_at_589_nm": 1.92, "refractive_index_at_589_nm_by_polarisation": {"along a": 1.99, "along b": 1.79, "along c": 1.97}, "birefringence_at_long_wavelengths": 0.057, "birefringence_at_589_nm": 0.202, "abbe_number": null, "onset_of_direct_absorption_at_1_per_μm_eV": 2.08, "onset_above_band_gap_eV": 0.55, "onset_of_direct_absorption_at_10_per_μm_eV": 3.51, "direct_absorption_at_589_nm_per_μm": 1.1, "efficiency_of_an_ideal_solar_cell_0.5_μm_thick_by_direct_absorption_percent": 20.1}, "ground_state": {"method": "r²SCAN", "program": "dft", "energy_above_hull_meV_per_atom": 49, "magnetic_order": "antiferromagnetic"}, "notes_on_the_results": {"notes": ["Every transition is moved up by 1.34 eV, which makes the least direct gap 1.53 eV, as in HSE06. That is also its band gap.", "The transition across r²SCAN's least direct gap, at the zone-boundary point k = (0.5, 0, 0.5), is forbidden or nearly so: its Kane energy 2|p|²/m is under 0.01 eV. No transition at that point up to 3.0 eV higher has a mean Kane energy of 1 eV.", "Direct absorption that is under 1 per μm, but can still matter in a thick piece, begins at the least direct gap of 1.53 eV.", "Some polarisation reaches 1 per μm at 1.87 eV, and at 2.41 eV all of them do, a spread of 0.54 eV. By axis, it is first reached at 1.87 eV along a, 2.41 eV along b and 2.08 eV along c.", "Up to 9 eV, the mean ε₂, smoothed by 0.1 eV, has 8 peaks, of which the lowest in energy and the most prominent are 1.0 at 2.4 eV, 2.9 at 3.6 eV, 1.9 at 5.6 eV and 2.5 at 8.6 eV.", "Light of 589 nm lies above the direct gap, so the index there is the real part of a complex one, which we haven't tested and which can change fast with the wavelength. The mean index doesn't rise from 656 nm to 486, where it is 1.86 and 1.73, so it has no Abbe number.", "Sunlight (AM1.5G) offers 28.1 mA/cm² above the band gap of 1.53 eV, of which a film 500 nm thick on a mirror, with no reflection at its front, absorbs 18.0. With only the radiative loss of a perfect absorber with that gap, a film's efficiency would be 20.1%. That is as uncertain as the absorption near the edge.", "The shift exceeds the gap that it corrects, so the strength of the absorption near the edge is uncertain. Where that absorption is strong, the index is uncertain too, even at long wavelengths. In a magnet one shift for all transitions is crude, and those within an ion's own shell, which colour many such crystals, are missing. If p, d or f levels of Pb form a band edge, spin–orbit coupling mixes them, which can brighten a weak or forbidden transition, though not one that parity forbids, and can shrink the spread between polarisations.", "The remaining notes are on the crystal's structure and ground state.", "Against the structure on which the magnetic orders were first compared, the lowest one's relaxation strains the crystal by up to 1.2% and shifts atoms by up to 0.05 Å.", "Without a U, the gap in r²SCAN of a compound with moments on an open d shell can be several times too narrow."]}, "run_times": {"this_property": ["HSE06 single point with band energies (18 atoms, 3×3×3 k-mesh, bands at 6 k-points, spin-polarised): 26 s on 16 vCPUs (AMD EPYC).", "r²SCAN single point with independent-particle optics (18 atoms, 384 k-points, 96-point k-mesh for the optics, 145 bands, k·p interpolation between the k-points, spin-polarised): 5.3 min on 16 vCPUs (Intel Xeon).", "r²SCAN single point with independent-particle optics (18 atoms, 384 k-points, 1 k-point for the optics, 22 empty bands, spin-polarised): 59 s on 16 vCPUs (AMD EPYC).", "Together these used 1.8 vCPU-hours."]}}